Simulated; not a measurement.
{"material": "amorphous TiO₂", "defect": "interstitial Cu", "method": "These results are calculated by density functional theory, in the hybrid HSE06 unless a key names another functional. The film is modelled by 6 periodic cells, with no surface, which were chosen from 8 for a low energy and a wide gap. First the learned potential PET-MAD-S 1.6 quenched them from the melt at about 50 K/ps, with springs to keep hot anions from pairing. r²SCAN then aged each by keeping whichever of over 100 local disturbances lowered it, and r²SCAN+rVV10 relaxed it to zero stress. Plain r²SCAN then relaxed its atoms once more. Each site is a random hollow of a cell. The film only relaxes about the defect, and isn't melted or annealed with it, so an impurity that was there during growth may be bonded otherwise. The search can move the defect by a bond or more, and to another place at each charge. Our plane-wave PAW DFT code relaxed each charge at fixed volume and spin, first in r²SCAN (500 eV) from distorted starts and from the neighbouring charges' structures, and then in HSE06 (450 eV) from the best of those, at Γ. Spin–orbit coupling and zero-point motion are left out. Charged cells have Kumagai and Oba's correction, and vertical levels that of Gake et al., both in our own code, with the film's dielectric constants from perturbation theory in r²SCAN, at Γ in one to three of its cells.", "known_error": "In our tests, mostly on vacancies, H and main-group guests in oxides and nitrides, a site's thermodynamic level in HSE06 moved by 0.05 eV in VASP at the same structures (root mean square), by 0.2 in a cell four times as large, and by 0.2 with 60% more starts, which moved a mean of six sites by 0.1. Most hardly moved, and a few by 1 eV or more. Those starts moved HSE06's vertical levels by 0.4 eV, and formation energies in both HSE06 and r²SCAN by 0.2, apart from two sites in Si₃N₄. Where we compared them, HSE06's gaps of such cells lay from about 1.5 eV under measured ones (SiO₂ and AlN) to about 1 over (Nb₂O₅), so whether a level near an edge is in a real film's gap isn't settled.", "check_against_measurements": "In HSE06, eleven vertical levels in amorphous oxides were 0.9 eV from measured absorption, photoemission and detrapping energies (root mean square), which misses our bar of 0.6, though an absorption also has the attraction that these leave out. The error in a change was 1.2 eV, against 2.1 for predicting none. HSE06's thermodynamic levels in two silicate glasses failed against redox potentials in melts: under 80% of pairs were in order, and changes were worse than predicting none. A melt compensates each charge and these cells don't, and the errors follow the defect's charge, by about 1 eV for each unit.", "definitions": "A level is the Fermi level at which two relaxed charges are equal in energy, whatever barrier lies between them. A vertical level keeps the atoms of its first charge, and has no attraction between electron and hole. Each method's edges are its own highest filled and lowest empty levels of the same cell with nothing added. They can be tail states, and they and the film's own traps can lie on the miscoordinated atoms that a fast quench leaves. U is the level at which a charge gains an electron less that at which it loses one. It is given only at sites where every carrier is on or beside the defect, and the spin on the Cu changes in both steps with no bond between anions made or broken, so its mean needn't be the difference of the mean levels. A carrier counts as spread if under about half of it lies in a sphere of 15 atoms' volume. So small a cell can't hold a shallow, hydrogen-like state. A state with no unpaired electron is spin-restricted. Each method has its own state of each charge, which is the lowest that it found, except that one with a spread carrier has to be 0.7 eV lower to count, and one with a carrier trapped elsewhere 0.5 eV. Charges that weren't tried can be lower, as the film itself can trap further carriers. A bond is any contact within 0.45 Å of the covalent radii's sum that no third atom bridges at over 80°. Formation energies have the Fermi level at the method's own valence edge, and exchange atoms with fcc Cu. They leave out what the glass itself gained, where undoing the defect shows a gain. If the Cu held all the change, its formal valence would be the charge.", "charges_tried": ["+3", "+2", "+1", "0", "−1"], "sites": 6, "levels": [{"charges": "+3/+2", "above_valence_edge_in_hse06_ev": {"mean": 1.04, "standard_deviation": 0.15, "sites": 6}, "below_conduction_edge_in_hse06_ev": {"mean": 3.2, "standard_deviation": 0.15, "sites": 6}, "above_valence_edge_by_site_in_hse06_ev": [1.04, 0.85, 1.11, 1.25, 1.1, 0.86], "above_valence_edge_where_all_carriers_are_on_or_beside_the_defect_in_hse06_ev": {"mean": 1.02, "standard_deviation": 0.17, "sites": 5}, "above_valence_edge_in_r2scan_ev": {"mean": 0.63, "standard_deviation": 0.31, "sites": 6}, "notes_on_hse06": ["At 1 of the 6 sites a carrier lies mainly on the film's atoms beyond the defect's first neighbours at charge +3, in a trap that the film has anyway or that the defect made."]}, {"charges": "+2/+1", "above_valence_edge_in_hse06_ev": {"mean": 2.54, "standard_deviation": 0.15, "sites": 6}, "below_conduction_edge_in_hse06_ev": {"mean": 1.7, "standard_deviation": 0.13, "sites": 6}, "above_valence_edge_by_site_in_hse06_ev": [2.4, 2.77, 2.66, 2.54, 2.51, 2.36], "above_valence_edge_in_r2scan_ev": {"mean": 1.68, "standard_deviation": 0.19, "sites": 6}}, {"charges": "+1/0", "above_valence_edge_in_hse06_ev": {"mean": 3.49, "standard_deviation": 0.06, "sites": 6}, "below_conduction_edge_in_hse06_ev": {"mean": 0.76, "standard_deviation": 0.08, "sites": 6}, "above_valence_edge_by_site_in_hse06_ev": [3.46, 3.49, 3.5, 3.4, 3.59, 3.48], "above_valence_edge_in_r2scan_ev": {"mean": 2.83, "standard_deviation": 0.04, "sites": 6}, "notes_on_hse06": ["At all 6 sites a carrier lies mainly on the film's atoms beyond the defect's first neighbours at charge 0, in a trap that the film has anyway or that the defect made."]}, {"charges": "0/−1", "above_valence_edge_in_hse06_ev": {"mean": 3.69, "standard_deviation": 0.04, "sites": 6}, "below_conduction_edge_in_hse06_ev": {"mean": 0.56, "standard_deviation": 0.06, "sites": 6}, "above_valence_edge_by_site_in_hse06_ev": [3.64, 3.68, 3.74, 3.63, 3.72, 3.7], "above_valence_edge_in_r2scan_ev": {"mean": 2.97, "standard_deviation": 0.04, "sites": 5}, "notes_on_hse06": ["At all 6 sites a carrier lies mainly on the film's atoms beyond the defect's first neighbours at charge 0 and −1, in a trap that the film has anyway or that the defect made."]}], "vertical_levels": [{"from_charge": "+3", "to_charge": "+2", "above_valence_edge_in_hse06_ev": {"mean": 2.11, "standard_deviation": 0.21, "sites": 5}, "below_conduction_edge_in_hse06_ev": {"mean": 2.14, "standard_deviation": 0.2, "sites": 5}, "above_valence_edge_by_site_in_hse06_ev": [2.09, 1.98, 2.18, 2.41, null, 1.86], "notes_on_hse06": ["At 1 of the 6 sites there is no value, as a carrier lay away from the defect, the orbital nearest the gap wasn't the defect's, the changed state wasn't found on it, or a calculation failed. The mean leaves such sites out."]}, {"from_charge": "+2", "to_charge": "+3", "above_valence_edge_in_hse06_ev": {"mean": -0.16, "standard_deviation": 0.11, "sites": 5}, "below_conduction_edge_in_hse06_ev": {"mean": 4.41, "standard_deviation": 0.11, "sites": 5}, "above_valence_edge_by_site_in_hse06_ev": [0.0, -0.28, -0.12, -0.25, null, -0.17], "notes_on_hse06": ["At 5 of the 6 sites it lies within the valence band.", "At 1 of the 6 sites there is no value, as a carrier lay away from the defect, the orbital nearest the gap wasn't the defect's, the changed state wasn't found on it, or a calculation failed. The mean leaves such sites out."]}, {"from_charge": "+2", "to_charge": "+1", "above_valence_edge_in_hse06_ev": {"mean": 3.78, "standard_deviation": 0.22, "sites": 6}, "below_conduction_edge_in_hse06_ev": {"mean": 0.46, "standard_deviation": 0.2, "sites": 6}, "above_valence_edge_by_site_in_hse06_ev": [4.1, 3.82, 3.76, 3.8, 3.42, 3.82]}, {"from_charge": "+1", "to_charge": "+2", "above_valence_edge_in_hse06_ev": {"mean": 1.11, "standard_deviation": 0.28, "sites": 6}, "below_conduction_edge_in_hse06_ev": {"mean": 3.13, "standard_deviation": 0.3, "sites": 6}, "above_valence_edge_by_site_in_hse06_ev": [0.77, 0.86, 1.34, 1.27, 1.47, 0.97]}], "u_by_charge_in_hse06_ev": {"+2": {"mean": 1.52, "standard_deviation": 0.24, "sites": 5}}, "states_in_hse06": [{"charge": "+3", "sites_by_where_its_carriers_lie": {"on or beside the defect": 5, "some trapped elsewhere in the film": 1}, "sites_where_it_is_the_lowest_of_the_charges_tried_somewhere_in_the_gap": 6, "sites_by_unpaired_electrons": {"0": 3, "2": 3}, "sites_by_element_with_most_spin": {"Cu": 2, "O": 1}, "the_guests_spin_and_bonds_are_of": "the 5 of these sites with no carrier elsewhere", "spin_on_the_added_Cu_where_the_state_has_unpaired_electrons": {"mean": 0.93, "standard_deviation": 0.04, "sites": 2}, "bonds_of_the_added_Cu": {"O": {"mean_number": 4.6, "mean_length_angstrom": 1.91}}, "formation_energy_in_r2scan_ev": {"mean": -3.98, "standard_deviation": 0.43, "sites": 6}}, {"charge": "+2", "sites_by_where_its_carriers_lie": {"on or beside the defect": 6}, "sites_where_it_is_the_lowest_of_the_charges_tried_somewhere_in_the_gap": 6, "sites_by_unpaired_electrons": {"1": 6}, "sites_by_element_with_most_spin": {"Cu": 6}, "spin_on_the_added_Cu_where_the_state_has_unpaired_electrons": {"mean": 0.72, "standard_deviation": 0.02, "sites": 6}, "bonds_of_the_added_Cu": {"O": {"mean_number": 4.7, "mean_length_angstrom": 2.02}}, "formation_energy_in_r2scan_ev": {"mean": -3.35, "standard_deviation": 0.3, "sites": 6}}, {"charge": "+1", "sites_by_where_its_carriers_lie": {"on or beside the defect": 6}, "sites_where_it_is_the_lowest_of_the_charges_tried_somewhere_in_the_gap": 6, "sites_by_unpaired_electrons": {"0": 6}, "bonds_of_the_added_Cu": {"O": {"mean_number": 3.5, "mean_length_angstrom": 2.1}}, "formation_energy_in_r2scan_ev": {"mean": -1.67, "standard_deviation": 0.25, "sites": 6}}, {"charge": "0", "sites_by_where_its_carriers_lie": {"some trapped elsewhere in the film": 6}, "sites_where_it_is_the_lowest_of_the_charges_tried_somewhere_in_the_gap": 6, "sites_by_unpaired_electrons": {"1": 6}, "sites_by_element_with_most_spin": {"Ti": 6}, "spin_on_the_added_Cu_where_the_state_has_unpaired_electrons": {"mean": 0.0, "standard_deviation": 0.0, "sites": 6}, "bonds_of_the_added_Cu": {"O": {"mean_number": 3.3, "mean_length_angstrom": 2.09}}, "formation_energy_in_r2scan_ev": {"mean": 1.16, "standard_deviation": 0.27, "sites": 6}}, {"charge": "−1", "sites_by_where_its_carriers_lie": {"some trapped elsewhere in the film": 6}, "sites_where_it_is_the_lowest_of_the_charges_tried_somewhere_in_the_gap": 6, "sites_by_unpaired_electrons": {"2": 6}, "sites_by_element_with_most_spin": {"Ti": 6}, "spin_on_the_added_Cu_where_the_state_has_unpaired_electrons": {"mean": 0.0, "standard_deviation": 0.0, "sites": 6}, "bonds_of_the_added_Cu": {"O": {"mean_number": 3.2, "mean_length_angstrom": 2.07}, "Ti": {"mean_number": 0.2, "mean_length_angstrom": 2.74}}, "formation_energy_in_r2scan_ev": {"mean": 4.13, "standard_deviation": 0.29, "sites": 5}}], "film": {"cells": 6, "atoms_in_a_cell": {"O": 72, "Ti": 36}, "atoms_of_all_its_cells_by_number_of_bonds_in_r2scan": {"O": {"2": 92, "3": 292, "4": 48}, "Ti": {"4": 3, "5": 57, "6": 137, "7": 19}}, "density_in_r2scan_rvv10_g_per_cm3": 3.85, "static_dielectric_constant_in_r2scan": 33.0, "electronic_dielectric_constant_in_r2scan": 5.6, "gap_in_hse06_ev": 4.24, "gap_in_r2scan_ev": 2.98, "cells_found_to_trap_one_hole_stably_with_nothing_added_in_hse06": "6 of 6", "level_of_that_hole_above_valence_edge_in_hse06_ev": {"mean": 1.12, "standard_deviation": 0.08, "sites": 6}, "cells_found_to_trap_one_electron_stably_with_nothing_added_in_hse06": "6 of 6", "level_of_that_electron_above_valence_edge_in_hse06_ev": {"mean": 3.54, "standard_deviation": 0.08, "sites": 6}}, "run_times": ["a batch of r²SCAN relaxations in our DFT code, 151 runs (108 to 109 atoms): 12 to 739 s each on 16 vCPUs (AMD EPYC, Intel Xeon).", "a batch of HSE06 relaxations in our DFT code, 53 runs (108 to 109 atoms): 39 to 1,685 s each on 16 vCPUs (AMD EPYC, Intel Xeon).", "a batch of HSE06 single points in our DFT code, 6 runs (109 atoms): 202 to 374 s each on 16 vCPUs (AMD EPYC)."]}